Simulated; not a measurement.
{"formula": "Hf2InB", "space_group": "R-3m", "property": "optical response and colour of a metal", "method": {"name": "r²SCAN", "program": "dft", "known_error": "In our tests on 21 metals, its reflectance near 633 nm missed the measured one by 4 percentage points in the median, but by 19 to 28 in copper, TiN and AuAl₂, and in an earlier test by 38 in VN."}, "notes": ["The spectrum is that of independent particles, without local fields or spin–orbit coupling. The free electrons' damping isn't calculated, but taken as 0.1 eV. The transitions between bands are smeared by 0.1 eV, and their lifetimes, which would smooth peaks and dips, are left out.", "A reflectance is a flat surface's at normal incidence, and the colour is that of its mirror reflection in daylight. They and ε are means over polarisations. The film is free-standing and has that mean ε, and the sunlight is AM1.5G. The sphere is far smaller than the wavelength, and a value for a range is a mean over photon energy. The dip is the lowest clear local minimum from 390 to 750 nm, and its place is only rough.", "The lowest plasmon is taken as the first energy at which ε₁ rises through zero with an ε₂ under 2, or under 5 if that zero is sharp. The strongest peak of energy loss can lie far higher. Over 8 eV ε₁ often grazes zero, so the plasmon can be many eV wide, and another zero could have counted. Its energy hasn't been tested against measurement."], "structure": {"cell": {"a": 3.403, "c": 22.599}, "sites": [["Hf", "6c", 0, 0, 0.2228], ["In", "3a", 0, 0, 0], ["B", "3b", 0, 0, 0.5]], "relaxed_in": "r²SCAN", "starting_structure": "a calculated one from the Alexandria database"}, "values": {"unscreened_plasma_energy_of_free_electrons_eV": 4.71, "least_unscreened_plasma_energy_over_polarisations_eV": 3.33, "polarisation_of_plasmon_and_onset": "across c", "lowest_plasmon_eV": 15.75, "interband_onset_eV": null, "reflectance_percent": {"450 nm": 47, "550 nm": 47, "633 nm": 46, "650 nm": 46}, "permittivity_at_633_nm": {"ε1": 5.6, "ε2": 15}, "dip_in_reflectance": {"wavelength_nm": 600, "reflectance_percent": 46}, "interband_ε2": {"0.5 eV": 22, "0.75 eV": 30, "1 eV": 19, "1.25 eV": 14, "1.5 eV": 15, "2 eV": 15, "3 eV": 14, "5 eV": 5.1}, "colour_CIELAB": {"L*": 74, "a*": -2, "b*": 0, "C*": 2}, "sunlight_absorbed_by_an_opaque_piece_percent": 47, "daylight_through_a_10_nm_film_percent": 26, "width_of_hyperbolic_range_eV": 0.0, "absorption_of_a_small_sphere_in_water_um2_per_um3": {"400 to 700 nm": 14, "700 to 1350 nm": 6.6}, "mean_interband_ε2_from_800_to_2500_nm": 21}, "ground_state": {"method": "r²SCAN", "program": "dft", "energy_above_hull_meV_per_atom": 63, "magnetic_order": "none"}, "notes_on_the_results": {"notes": ["The free electrons' plasma energy is 4.71 eV (5.3 across c and 3.3 along c). The plasmon is given for light polarised across c, where the crystal conducts best. That polarisation's ε₁ first rises through zero at 1.74 eV, but with an ε₂ of 14 that is too damped to count as a plasmon. The lowest zero that is sharp, or has little loss, is the plasmon at 15.75 eV.", "Up to 8 eV, the mean ε₂ of the transitions between bands has local peaks of 31 at 0.7 eV, 18 at 2.4 eV and 7.9 at 5.8 eV. For light polarised across c, the ε₂ of the transitions between bands is already over 1 at 0.3 eV, the lowest energy that is looked at, so no onset is given. A clear window, in which it stays under 1 just above the plasmon, is looked for only where the plasmon lies under 5 eV.", "Between 0.5 and 5 eV, a small sphere of it in water absorbs with its most prominent peak at 4.80 eV, where its cross-section for each volume is 85 μm² per μm³ and ε is −2.4 + 5.6i for the polarisation that absorbs most. The sphere's plasmon needs ε₁ near −3.5 and a small ε₂.", "From 0.94 eV to 1.74 eV, ε₁ is negative for one polarisation and positive for another, and that is the widest of several such stretches. But to count as hyperbolic it has to be larger in size than ε₂ in both, and no such range is 0.05 eV wide. Within that stretch it comes nearest at 1.06 eV, where ε is −17 + 25i across c and 5.2 + 6.9i along c."]}, "run_times": {"this_property": ["r²SCAN single point with independent-particle optics (4 atoms, 800 k-points, 68 bands, k·p interpolation between the k-points): 47 s on 4 vCPUs (AMD EPYC)."]}}